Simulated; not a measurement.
{"material": "amorphous C₅₂Si₂₄N₁₄O₁₀ at 2.413 g/cm³", "family": "covalent amorphous films", "design": {"base": "C", "second": "N", "second_percent": 14, "third": "O", "third_percent": 10, "fourth": "Si", "fourth_percent": 24, "packing": 81}, "nominal_atomic_percent": {"C": 52.0, "N": 14.0, "O": 10.0, "Si": 24.0}, "method": "One cell of this glass, which learned potentials quenched from the melt and DFT then relaxed. One cell's values scatter about the glass's. Springs hindered gas molecules from forming while it was hot, and O from bonding to C or H. The density is an input. So fast a quench leaves far more dangling bonds than a real film has, and the composition may really crystallise or unmix. VASP then calculated the cells in r²SCAN+rVV10 at one k-point, without spin. A cell counts as relaxed if no force is over 0.15 eV/Å. A learned potential proposes how the ions follow a strain or a field, and directions in which it slides are pinned. That can leave one cell's modulus a fifth too high. The moduli are Voigt's averages, an upper bound. Neighbours are counted within 0.4 Å of the sum of their covalent radii but not across four-membered rings, and their means are over the atoms other than hydrogen. The mean bond length averages each kind of bond's median, and leaves out bonds to hydrogen. The formation energy is from the elements' crystals and molecules, whose runs had their own cutoff and k-meshes, with no correction. The electrons' responses are plain r²SCAN's. The spectrum is of independent electrons on a finer mesh, with the empty bands raised by HSE06's shift. The index is at 633 nm, from ε∞ in a finite field, with that spectrum's dispersion. A defect's absorption can pull a cell's index below √ε∞.", "check_against_measurements": {"summary": "Against measurements on deposited films, at their measured densities, this method's mean error, and its root-mean-square error in a change, were: Young's modulus 15% high and 31% (9 cases, and 4 with no value); index 31% high and 76% (10 cases, and 7 with no value); dielectric constant κ 4% low and 23% (13 cases, and 1 with no value). Over amorphous materials of all sorts, they were 1% high and 2% for 50 bond lengths, and 1% high and 13% for 53 coordination numbers. The index did no better than predicting no change. No formation energy or thermal conductivity was compared.", "properties": {"Young's modulus": {"bar": "missed, with an error in a change of 31%, against a bar of 22% and 143% for predicting no change", "least_change_taken_as_resolved": "37%"}, "dielectric constant κ": {"bar": "missed, with an error in a change of 23%, against a bar of 15% and 40% for predicting no change", "least_change_taken_as_resolved": "27%"}, "mean bond length": {"bar": "missed, with an error in a change of 2.7% among films, against a bar of 2% and 22% for predicting no change", "least_change_taken_as_resolved": "4%"}, "mean coordination number": {"bar": "missed, with an error in a change of 13% (15% among films), against a bar of 10% and 69% for predicting no change", "least_change_taken_as_resolved": "17%"}}, "failed": {"refractive index": "an error in a change of 76%, against a bar of 3.5% and 18% for predicting no change"}}, "atoms_in_the_cell": {"C": 52, "N": 14, "O": 10, "Si": 24}, "density_g_per_cm3": 2.413, "youngs_modulus_gpa": 179.97, "mean_coordination": 3.14, "mean_bond_length_angstrom": 1.64, "formation_energy_ev_per_atom": -0.277, "pressure_gpa": -0.609, "bulk_modulus_gpa": 120.438, "shear_modulus_gpa": 71.934, "failures": [], "structure_from_the_learned_potential": {"cubic_cell_side_angstrom": 10.442, "positions_angstrom": {"C": [[2.901, 5.057, 3.283], [2.84, 3.767, 10.171], [3.681, 2.025, 8.07], [3.026, 9.148, 8.767], [7.036, 3.549, 9.647], [2.365, 4.333, 0.91], [4.449, 0.465, 1.489], [7.496, 4.334, 2.748], [2.195, 2.706, 8.088], [4.766, 2.848, 8.879], [8.663, 4.319, 0.7], [1.231, 2.479, 6.995], [8.484, 3.942, 9.78], [3.205, 4.507, 2.029], [6.893, 2.543, 7.44], [9.583, 3.91, 8.951], [6.198, 2.949, 8.643], [7.042, 4.54, 4.947], [10.387, 0.625, 9.216], [6.279, 4.886, 5.966], [5.106, 3.829, 0.702], [2.618, 8.408, 9.893], [7.47, 4.19, 1.383], [5.228, 0.085, 2.408], [9.825, 4.633, 1.368], [6.897, 8.023, 5.069], [0.732, 4.344, 3.338], [9.866, 4.523, 2.76], [3.55, 0.661, 0.525], [0.641, 5.69, 8.209], [5.157, 4.752, 3.196], [0.536, 4.528, 9.181], [8.178, 2.897, 7.12], [10.207, 7.874, 3.562], [1.577, 5.361, 3.658], [0.65, 1.0, 10.134], [10.404, 2.975, 6.798], [5.886, 9.82, 3.302], [4.597, 4.327, 1.939], [4.084, 5.418, 4.011], [4.24, 3.444, 10.058], [6.44, 4.511, 3.642], [1.771, 7.28, 9.747], [8.285, 8.524, 4.892], [6.467, 3.823, 0.458], [8.534, 4.422, 4.898], [1.894, 3.609, 9.069], [9.319, 7.57, 4.597], [9.382, 3.39, 7.697], [0.098, 1.519, 4.17], [8.701, 4.421, 3.448], [5.468, 5.618, 6.634]], "N": [[6.657, 8.173, 8.077], [7.861, 1.238, 5.076], [8.154, 6.435, 7.138], [1.46, 6.714, 8.586], [1.226, 6.911, 0.511], [1.703, 8.032, 5.406], [0.325, 5.972, 6.922], [2.725, 7.756, 2.798], [10.03, 0.08, 6.382], [1.239, 9.731, 1.762], [2.733, 8.703, 7.512], [9.942, 0.255, 3.714], [4.223, 8.561, 5.084], [2.644, 0.517, 5.709]], "O": [[8.384, 7.256, 10.042], [9.04, 9.278, 1.379], [3.396, 3.517, 5.829], [7.199, 7.49, 1.924], [5.078, 1.852, 5.266], [9.515, 8.602, 8.178], [7.803, 0.107, 8.285], [2.846, 5.985, 6.59], [5.89, 10.338, 6.421], [6.831, 9.352, 10.417]], "Si": [[8.276, 7.57, 8.432], [1.408, 7.242, 3.884], [6.335, 7.992, 3.2], [0.827, 5.201, 0.509], [3.702, 1.931, 6.157], [1.089, 2.488, 2.996], [0.97, 1.084, 5.842], [1.825, 7.213, 6.924], [6.604, 7.118, 6.705], [6.43, 9.736, 8.85], [7.888, 8.36, 0.719], [2.123, 8.326, 1.271], [9.298, 6.003, 5.916], [3.877, 5.063, 5.836], [9.057, 2.585, 5.48], [4.173, 7.435, 3.684], [2.86, 9.244, 5.848], [6.46, 1.421, 6.034], [9.393, 10.224, 7.962], [5.704, 9.395, 5.098], [10.174, 9.438, 2.567], [1.739, 0.852, 1.137], [4.037, 0.325, 9.126], [8.894, 10.276, 5.019]]}}, "structure_relaxed_by_dft": {"cubic_cell_side_angstrom": 10.442, "positions_angstrom": {"C": [[2.921, 5.121, 3.297], [2.841, 3.817, 10.186], [3.691, 2.059, 8.076], [3.028, 9.159, 8.745], [7.045, 3.573, 9.664], [2.385, 4.401, 0.913], [4.431, 0.437, 1.514], [7.511, 4.299, 2.79], [2.202, 2.722, 8.11], [4.764, 2.905, 8.88], [8.679, 4.3, 0.736], [1.255, 2.473, 7.028], [8.497, 3.954, 9.811], [3.215, 4.561, 2.045], [6.871, 2.564, 7.443], [9.584, 3.917, 8.967], [6.198, 2.989, 8.652], [7.078, 4.556, 4.989], [10.389, 0.586, 9.208], [6.322, 4.813, 6.055], [5.103, 3.846, 0.723], [2.617, 8.421, 9.876], [7.481, 4.15, 1.419], [5.235, 0.058, 2.418], [9.843, 4.636, 1.411], [6.873, 7.99, 5.042], [0.755, 4.374, 3.394], [9.883, 4.517, 2.804], [3.538, 0.684, 0.543], [0.659, 5.68, 8.201], [5.177, 4.805, 3.216], [0.535, 4.54, 9.187], [8.177, 2.884, 7.147], [10.178, 7.861, 3.495], [1.597, 5.409, 3.672], [0.651, 1.029, 10.103], [10.401, 2.919, 6.857], [5.997, 9.863, 3.3], [4.615, 4.356, 1.965], [4.122, 5.498, 4.01], [4.242, 3.478, 10.081], [6.467, 4.567, 3.681], [1.772, 7.291, 9.732], [8.279, 8.495, 4.894], [6.475, 3.821, 0.482], [8.565, 4.367, 4.931], [1.905, 3.65, 9.081], [9.31, 7.537, 4.538], [9.376, 3.371, 7.718], [0.056, 1.548, 4.183], [8.718, 4.365, 3.484], [5.447, 5.51, 6.696]], "N": [[6.644, 8.124, 8.059], [7.864, 1.192, 5.14], [8.143, 6.392, 7.113], [1.522, 6.697, 8.565], [1.191, 6.961, 0.479], [1.679, 8.062, 5.405], [0.293, 5.97, 6.956], [2.708, 7.794, 2.762], [10.056, 0.054, 6.392], [1.214, 9.793, 1.747], [2.763, 8.704, 7.49], [9.927, 0.254, 3.726], [4.204, 8.584, 5.017], [2.627, 0.527, 5.692]], "O": [[8.392, 7.222, 10.023], [9.038, 9.288, 1.33], [3.359, 3.507, 5.736], [7.234, 7.457, 1.91], [5.072, 1.832, 5.281], [9.51, 8.548, 8.162], [7.814, 0.058, 8.276], [2.821, 5.974, 6.514], [5.869, 10.307, 6.436], [6.813, 9.3, 10.403]], "Si": [[8.259, 7.517, 8.41], [1.392, 7.293, 3.868], [6.401, 8.03, 3.177], [0.827, 5.231, 0.521], [3.675, 1.935, 6.14], [1.004, 2.523, 2.983], [0.95, 1.105, 5.856], [1.854, 7.215, 6.899], [6.576, 7.087, 6.661], [6.442, 9.686, 8.828], [7.898, 8.334, 0.697], [2.101, 8.395, 1.263], [9.284, 5.972, 5.882], [3.882, 5.04, 5.813], [9.06, 2.525, 5.51], [4.194, 7.484, 3.597], [2.863, 9.262, 5.814], [6.449, 1.406, 6.069], [9.409, 10.174, 7.953], [5.7, 9.39, 5.081], [10.138, 9.467, 2.548], [1.723, 0.924, 1.125], [4.044, 0.33, 9.134], [8.894, 10.226, 5.032]]}}, "run_times": ["melt and quenches on learned NEPs in LAMMPS, and an anneal on PET-MAD-S 1.6, 6 runs (100 atoms): 5,150 to 7,819 s each on 4 vCPUs (AMD EPYC).", "r²SCAN+rVV10 relaxation in VASP, 6 runs (100 atoms): 308 to 884 s each on 16 vCPUs (AMD EPYC, Intel Xeon).", "r²SCAN response to a field in VASP (100 atoms): 1,700 s on 16 vCPUs (AMD EPYC).", "r²SCAN+rVV10 force constants in VASP (100 atoms): 337 s on 16 vCPUs (Intel Xeon).", "r²SCAN+rVV10 elastic constants in VASP, 6 runs (100 atoms): 785 to 1,104 s each on 16 vCPUs (AMD EPYC, Intel Xeon).", "HSE06 levels in VASP, 4 runs (100 atoms): 113 to 360 s each on 16 vCPUs (AMD EPYC, Intel Xeon).", "r²SCAN optical spectrum in VASP, 4 runs (100 atoms): 256 to 750 s each on 16 vCPUs (AMD EPYC, Intel Xeon).", "r²SCAN response to a field in VASP, with no result, 3 runs: 101 to 3,265 s each on 16 vCPUs (AMD EPYC)."]}